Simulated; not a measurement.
{"formula": "ZrNiSn", "space_group": "F-43m", "property": "an insulator's quasiparticle gap, as photoemission measures it", "method": {"name": "G₀W₀, starting from the crystal as relaxed in r²SCAN", "program": "dft", "settings": {"start": "PBE"}, "as_run": ["G₀W₀ from PBE, by the DFT code, on the structure that r²SCAN relaxed in the DFT code, with the screening's full dependence on frequency and without spin–orbit coupling or phonons."], "by_quantity": ["band gap, least direct gap: G₀W₀ from PBE"], "in_general": "One step of many-body perturbation theory corrects a starting functional's band edges for screened exchange and correlation. Excitons, phonons and spin–orbit coupling, which usually lower absorption edges, are left out. Started from r²SCAN it averaged 0.1 eV above 24 simple solids' measured gaps, and started from HSE06 0.3, scattering by 0.2. Those tests extrapolated the basis, where this calculation takes the DFT code's correction for it, and their errors needn't hold where compact d or f levels form a band edge. The DFT code calculates the quasiparticle levels. Our own scripts extrapolate them in k-points, apply the DFT code's correction for the incomplete basis, interpolate the corrections onto the crystal's denser bands, and for heavy atoms may estimate spin–orbit coupling from its effect in r²SCAN.", "caveats": ["One step of GW depends on its start. From PBE it usually leaves gaps too narrow, most with shallow filled d levels, or where it more than doubles PBE's gap."]}, "notes": ["G₀W₀ from PBE, by the DFT code, on the structure that r²SCAN relaxed in the DFT code, with the screening's full dependence on frequency and without spin–orbit coupling or phonons."], "caution": "Some of these results are doubtful; see the notes after them.", "structure": {"cell": {"a": 6.114}, "sites": [["Zr", "4a", 0, 0, 0], ["Ni", "4c", 0.25, 0.25, 0.25], ["Sn", "4b", 0.5, 0.5, 0.5]], "relaxed_in": "r²SCAN", "starting_structure": "a calculated one from the Materials Project"}, "values": {"band_gap_by_G₀W₀_from_PBE_in_eV": 0.53, "least_direct_gap_by_G₀W₀_from_PBE_in_eV": 1.09, "excess_of_the_least_direct_gap_over_the_band_gap_by_G₀W₀_from_PBE_in_eV": 0.56}, "notes_on_the_results": {"notes": ["Band gap by G₀W₀: 0.53 eV, indirect, from Γ to X. The least direct gap is 1.09 eV, at X.", "In PBE, G₀W₀'s two edge states lie 0.52 eV apart. The quasiparticles' weights Z are 0.75 at the top and 0.70 at the bottom.", "Convergence: 343 k-points, with the screening and the empty bands cut off at 100 eV, give an unconverged 0.92 eV between the final edge states. Extrapolating the mesh, from 128 and 343 points, changes that by −0.01 eV. The DFT code's own correction for the incomplete basis, taken from two further runs on that finer mesh, one without it and one with it and with the program's own choice of bands and screening cutoff, changes those states' separation by −0.38 eV. An edge lies between the mesh's points, where the correction is interpolated. The numerical error is about ±0.25 eV, mostly from the basis. That error's share from the basis isn't measured for this crystal, but is taken as 40% of the correction, and at least 0.25 eV.", "The compact d levels of Ni converge very slowly with the basis in GW, so where they form a band edge, the gap rests on the DFT code's correction for that basis, and may be off by a few tenths of an eV. If the gap lies between d levels of Ni, it is among the least sure in GW, and two starts can differ by over 0.5 eV. Spin–orbit coupling changes r²SCAN's gap by under 0.02 eV."], "on_the_method": {"caveats": ["The compact d levels of Ni converge very slowly with the basis in GW, so where they form a band edge, the gap rests on the DFT code's correction for that basis, and may be off by a few tenths of an eV.", "An edge lies between the mesh's points, where the correction is interpolated. The numerical error is about ±0.25 eV, mostly from the basis. That error's share from the basis isn't measured for this crystal, but is taken as 40% of the correction, and at least 0.25 eV."], "uncertainty_of_the_calculation": {"band gap": "0.25 eV"}}}, "run_times": {"this_calculation": ["G₀W₀@PBE quasiparticle energies with their ground state, 2 runs (3 atoms, 152 bands, 100 eV screening cutoff): 24 s (128 k-points) and 98 s (7×7×7 k-mesh) on 4 vCPUs (AMD EPYC).", "G₀W₀@PBE quasiparticle energies without the basis correction, with their ground state (3 atoms, 7×7×7 k-mesh, 152 bands, 100 eV screening cutoff): 93 s on 4 vCPUs (Intel Xeon).", "G₀W₀@PBE quasiparticle energies with the basis correction, with their ground state (3 atoms, 7×7×7 k-mesh, 111 bands, 100 eV screening cutoff): 1.9 min on 4 vCPUs (Intel Xeon).", "r²SCAN single point with band energies, 2 runs (3 atoms, 7×7×7 k-mesh): 3 s (bands at 2 k-points) and 4 s (bands at 25 k-points) on 4 vCPUs (AMD EPYC).", "r²SCAN+SOC single point with band energies (3 atoms, 7×7×7 k-mesh, with a search for the band edges over many further k-points): 37 s on 4 vCPUs (AMD EPYC).", "Together these used 25 vCPU-minutes."]}}